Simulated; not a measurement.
{"formula": "AsTe", "space_group": "I4/mmm", "property": "plasma frequency and Fermi velocity", "method": {"name": "r²SCAN+rVV10", "program": "The DFT code and BoltzTraP2 26.3.1", "known_error": "In our tests on 28 metals, its plasma frequencies missed the measured ones by 13% in the median and were mostly too high, most of all in the magnets Fe and FeSn, at 1.7 and 2.6 times the measured."}, "notes": ["BoltzTraP2 interpolated the bands from 1183 irreducible k-points. The sums over the Fermi surface are at 300 K, without spin–orbit coupling. The plasma frequency is Drude's, unscreened. All electrons are taken to have one mean free path λ, which isn't calculated. Correlations that make electrons heavier are left out."], "caution": "The crystal's structure or ground state is in some doubt; see the notes after the results.", "structure": {"cell": {"a": 5.911, "c": 6.17}, "sites": [["As", "4e", 0, 0, 0.1997], ["Te", "4d", 0, 0.5, 0.25]], "relaxed_in": "r²SCAN+rVV10", "starting_structure": "a calculated one from the Alexandria database"}, "values": {"plasma_frequency_eV": 7.84, "rms_fermi_velocity_1e5_m_per_s": 14.4, "resistivity_times_mean_free_path_1e-16_ohm_m2": 11.7, "lowest_plasma_frequency_eV": 7.53, "highest_plasma_frequency_eV": 7.99, "resistivity_times_mean_free_path_along_best_axis_1e-16_ohm_m2": 11.4, "resistivity_times_mean_free_path_along_worst_axis_1e-16_ohm_m2": 12.4}, "ground_state": {"method": "r²SCAN+rVV10", "program": "dft", "energy_above_hull_meV_per_atom": 114, "magnetic_order": "none"}, "notes_on_the_results": {"notes": ["The plasma frequency is 7.99 eV in the ab plane and 7.53 along c, with a root mean square of 7.84. On their own k-mesh, these sums have 0.31 states per eV and atom at the Fermi level.", "The resistivity times λ is 11.4 × 10⁻¹⁶ Ω m² in the ab plane and 12.4 along c, with a harmonic mean of 11.7.", "The remaining notes are on the crystal's structure and ground state.", "Another structure of this formula, one built by analogy with a form of SbTe, in space group P-3m1, whose strongest bonds, judged by their lengths, form layers, lies 77 meV per atom below the crystal."]}, "run_times": {"this_property": ["r²SCAN+rVV10 single point with band energies, 2 runs (4 atoms, 8×8×8 k-mesh): 14 s (bands at 75 k-points) and 17 s (bands at 180 k-points) on 4 vCPUs (Intel Xeon).", "r²SCAN+rVV10 single point with band energies, 5 runs (4 atoms, 8×8×8 k-mesh): from 7 s (bands at 320 k-points) to 13 s (bands at 1,183 k-points) on 16 vCPUs (Intel Xeon), summing to 44 s.", "BoltzTraP2, band interpolation and Boltzmann transport, 4 runs (4 atoms, 6 bands): from 12 s (453 irreducible k-points) to 21 s (1,183 irreducible k-points) on 4 vCPUs (AMD EPYC), summing to 59 s.", "Together these used 18 vCPU-minutes."]}}